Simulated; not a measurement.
{"formula": "SrGeS3", "space_group": "C2/m", "property": "large polarons", "method": {"name": "r²SCAN+rVV10, by Fröhlich's model and Feynman's solution of it, from the band masses, the Born charges and the vibrations at Γ, with the response to a field in r²SCAN", "program": "dft", "known_error": "In our tests on six simple semiconductors and halides, the electrons' coupling lay within 20% of the value that follows from measurements in five (listed by Devreese, arXiv:cond-mat/0004497) and was half of it in CuCl (whose measured phonon we took from memory), and holes, edges of d or f bands and compounds of Pb, Bi or Po weren't tested."}, "notes": ["Masses are in electron masses, at the polar phonons' energy from each band edge, and α is the Fröhlich coupling. The model leaves out short-range forces, which can trap a carrier whatever its α.", "Here k is in the reciprocal vectors of the cell that is given.", "The remaining notes are on the crystal's structure and ground state.", "The gap in r²SCAN+rVV10 is typically 20 to 30% too narrow, by our tests."], "caution": "Some of these results are doubtful; see the notes after them.", "structure": {"cell": {"a": 11.668, "b": 9.028, "c": 4.565, "beta": 91.8}, "sites": [["Sr", "4i", 0.2101, 0, 0.7528], ["Ge", "4g", 0, 0.3251, 0], ["S", "4i", 0.398, 0, 0.2403], ["S", "8j", 0.1315, 0.2057, 0.2456]], "relaxed_in": "r²SCAN+rVV10", "starting_structure": "a calculated one from the Alexandria database"}, "values": {"electron_frohlich_coupling": null, "electron_polaron_binding_meV": null, "electron_polaron_mass_m_e": null, "hole_frohlich_coupling": 2.37, "hole_polaron_binding_meV": 68, "hole_polaron_mass_m_e": 1.5, "mean_longitudinal_polar_phonon_meV": 28}, "ground_state": {"method": "r²SCAN+rVV10", "program": "dft", "energy_above_hull_meV_per_atom": 37, "magnetic_order": "none"}, "notes_on_the_results": {"notes": ["ε∞ is 5.08 and ε₀ is 11.1, and 1/ε∞ − 1/ε₀, as a mean over directions, is 0.105. The longitudinal polar modes that screen most lie between 15 and 58 meV. One mean stands for them only roughly.", "Electrons, at the zone-boundary point k = (0.5, 0.5, 0): the conductivity mass is 0.72, and α uses ⟨√m⟩² = 1.3. Summed over the polar modes, α is 2.74, and with a mean phonon of 28 meV the length √(ħ/2mω) is 10.4 Å. The polaron is bound by 78.6 meV, and its mass is 1.8. With the band's anisotropy, the coupling is taken to add to the polaron's mass as α = 4.00 would in a round band. By direction and band, the masses run from about 0.33 to 23 or more, so one mass stands for them only roughly. None of these numbers for the electrons counts as a value, since in r²SCAN+rVV10 another valley at a point near k = (0, 0.11, 0), or a flat stretch of the band, lies within 0.05 eV of their edge, and the model leaves that out.", "Holes, at the zone-boundary point k = (1, 0, 0): the conductivity mass is 0.96, and α uses ⟨√m⟩² = 0.97. Summed over the polar modes, α is 2.37, and with a mean phonon of 28 meV the length √(ħ/2mω) is 11.9 Å. The polaron is bound by 67.9 meV, and its mass is 1.5."]}, "run_times": {"this_property": ["r²SCAN+rVV10 finite-difference Γ-point phonons with their ground state (10 atoms, 72 k-points): 66 s on 16 vCPUs (Intel Xeon).", "r²SCAN DFPT permittivity and Born charges with their ground state (10 atoms, 72 k-points, further k-points of its own for the field's response): 23 s on 16 vCPUs (Intel Xeon).", "r²SCAN+rVV10 single point with band energies, 2 runs (10 atoms, 40 k-points): 8 s (bands at 105 k-points) and 10 s (bands at 189 k-points) on 16 vCPUs (Intel Xeon).", "r²SCAN+rVV10 single point with band energies, 4 runs (10 atoms, 40 k-points): from 6 s (bands at 1 k-point) to 11 s (bands at 23 k-points) on 4 vCPUs (Intel Xeon), summing to 36 s.", "Together these used 31 vCPU-minutes."]}}